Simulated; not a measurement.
{"film": "amorphous In–Ga–Zn oxide (In:Ga:Zn = 1:1:4)", "defect": "one H in an oxygen vacancy", "method": "Plane-wave PAW DFT in VASP 6.6.1, with the potentials In_d, Ga_d_GW, Zn, O and H, at 450 eV, in a periodic amorphous cell of about 72 metal atoms, made self-consistent at the one k-point (¼, ¼, ¼). Each run begins with a rough one in PBEsol, which in a charged cell gives a BRMIX warning, as it starts from neutral atoms. Every run is a single point at a structure that r²SCAN relaxed in our DFT code, in a cell that a learned potential had quenched. A defect's structure is a minimum from a search about one site. It needn't be the lowest there, nor its charge the stable one. The cell has one defect for about 100 O, and a uniform background cancels any charge. Its O are matched to the perfect film's by the least movement, which also names any vacant site, and a distance from the defect is from the nearest of that site and its H. r²SCAN and LAK are meta-GGAs, and HSE06 is a screened hybrid. A shift is a core electron's binding energy, as XPS sees it, less its element's mean in the perfect cell. An initial-state shift has no hole, and is that of the depth of r²SCAN's 1s level, for the metals too. A shift with the hole comes from the cost in total energy of taking an electron from one atom's O 1s, In 3d, Ga 2p or Zn 2p shell and out of the cell, while the valence electrons relax, without spin, and the atoms and the other core electrons are held. That cost less the 1s level's depth is set against its mean over eight O, or two atoms of that metal, drawn at random from the perfect cell, and the difference is added to the initial-state shift. A defect's cell is aligned with the perfect one on the levels of the half of the atoms that lie furthest from the defect. The atoms described are any hydroxyl's O, the nearest metal to any H on metal and, where electrons are trapped, the nearby metal or pair of metals whose spheres gain most s electrons in r²SCAN. Beside an H, those must also match the metals that hold the electrons in our DFT code. If that leaves no O or no metal, the most changed one is added, which is that within 4 Å whose 1s level the defect moves most, up or down. In, Ga and Zn count as bonded to O within 2.65, 2.35 and 2.5 Å, and to H within 2.45, 2.2 and 2.25, and H to O within 1.3.", "film's_making": "The film is modelled by 6 cubic, periodic and stoichiometric cells of 156 atoms, with no surface and no hydrogen of their own. A learned potential cooled each from a melt, at 10 K/ps from 1,900 to 700 K, at no pressure. 2 more of this film's cells were dropped for beginning to crystallise. r²SCAN relaxed the cells to zero pressure, though a cube keeps a shear stress of about 1 GPa, and aged them: it put a vacancy (neutral, and +2) or a proton at each O, or a hydride beside each metal atom, relaxed, undid that and relaxed again, and kept any form that was over 0.04 eV lower with no O–O or metal–metal bond. A wider search can still find lower ones. A sputtered or ALD film isn't made so, and its structure may differ.", "known_errors": "An initial-state shift can have the wrong sign beside a defect: in our first 450 or so defects, r²SCAN's hole added 0.4 to 1.0 eV at a hydroxyl, and took 0.3 to 1.0 eV from a metal with trapped electrons, 0.2 ± 0.1 from a hydride's metal and 0.1 ± 0.2 from an O beside a vacancy. Beside a charged defect that was alone, with no free carriers, the shifts would be roughly 0.2 eV higher for each positive charge and lower for each negative one, which can be 100% of them, and that isn't added. The few drawn atoms leave the zero of the shifts with a hole unsure by about 0.04 eV, or 8% of a shift of 0.5 eV. In five defects' cells, a cutoff of 600 eV or four k-points moved r²SCAN's shifts by at most 0.01 eV, or 2% of their mean size. Between gases, such shifts were within about 5% of those of PySCF with all electrons, though each metal had only two or three gases. No larger cell was tried, and no second code has repeated a film.", "lab_check": "Against hydroxyls' measured O 1s shifts in eight crystalline hydroxides and oxyhydroxides, r²SCAN's were 14% (0.16 eV) off on average, mostly too small, which passes our bar of 25%. LAK's and HSE06's were 12% off. In amorphous InGaZnO₄, ZnGa₂O₄ and ZnAl₂O₄, seven separations of O 1s from a metal's line, less the same in that metal's own oxide, were 92% (0.23 eV) off in r²SCAN, which misses that bar, though the sources themselves scatter by 0.1 to 0.3 eV. The shifts of metal–metal bonds in GaSe and InSe had the right sign and were 33% too small, but are too few for a test. No shift at a vacancy or a hydride was checked.", "series": "XPS shifts: single H atoms in oxygen vacancies in amorphous In–Ga–Zn oxide (In:Ga:Zn = 1:1:4)", "cell": {"name": "cell 3, site 113", "atoms_with_no_defect": "In12 Ga12 Zn48 O84", "side_Å": 12.46, "film's_density_g/cm³": 5.7}, "charge": "+1", "hydrogen_is": "H on metal", "metals_about_the_vacant_site_in_the_perfect_film": "GaZn3", "atoms_within_4_Å_of_the_defect_or_described_below,_by_their_numbers_in_this_cell,_xyz_in_Å": "the vacant site: 0.07 -0.16 0.34; H 155: 0.00 0.00 0.00; Ga 13: -1.55 0.20 -0.21; Zn 41: 1.52 -0.09 -0.86; O 152: -1.81 -0.77 1.71; Zn 40: -0.40 -2.14 1.77; O 121: 1.46 -1.86 1.51; Zn 65: 1.82 -0.21 2.21; O 134: 2.71 0.50 0.62; O 72: 1.53 1.86 -1.36; O 108: -1.56 1.45 -1.78; O 87: -0.81 -2.94 -0.07; O 82: 1.65 -1.66 -1.83; O 78: -2.46 1.60 0.68; O 124: -2.86 -0.93 -0.83; Zn 64: -0.89 2.79 1.19; Zn 54: 0.94 -3.18 -0.86; Zn 43: 2.33 2.45 0.42; O 84: -1.10 1.85 2.88; Ga 22: -2.50 0.73 2.61; In 7: -0.09 2.94 -2.08; O 81: 1.08 3.04 1.72; Zn 51: -3.21 -1.90 0.96; Zn 57: -2.22 -2.67 -1.49; O 145: 2.08 0.96 3.57", "about_this_form": ["The film doesn't go back once this defect is undone, so its changes include a lasting rearrangement."], "atoms": [{"line": "O 1s of atom 134", "is": "the most changed O within 4 Å", "neighbours_(and_how_many_O_each_metal_has)": "Ga at 1.85 Å (4 O), Zn at 1.96 Å (3 O), Zn at 1.99 Å (3 O), Zn at 1.99 Å (4 O)", "from_the_defect_Å": 2.73, "in_the_perfect_film": "Ga at 1.82 Å (4 O), Zn at 1.95 Å (4 O), Zn at 1.99 Å (4 O), Zn at 2.01 Å (4 O)", "moved_from_there_Å": 0.08, "initial-state_shift_in_r²SCAN_eV": 0.18, "of_which_the_change_from_the_perfect_film_eV": 0.61, "shift_with_the_hole_eV": {"r²SCAN": 0.26, "LAK": 0.22, "HSE06": 0.25}}, {"line": "Ga 2p of atom 13", "is": "the nearest metal to an H on metal", "neighbours": "O at 1.83, 1.89, 2.01 and 2.16 Å; H at 1.58 Å; nearest metal In at 2.90 Å", "from_the_defect_Å": 1.58, "in_the_perfect_film": "O at 1.78, 1.82, 1.89 and 1.92 Å; nearest metal In at 2.88 Å", "moved_from_there_Å": 0.12, "initial-state_shift_in_r²SCAN_eV": 0.46, "of_which_the_change_from_the_perfect_film_eV": 0.19, "shift_with_the_hole_eV": {"r²SCAN": 0.21, "LAK": 0.21, "HSE06": 0.21}}], "other_atoms_within_4_Å": {"columns": "the atom (and its neighbours), its distance from the defect in Å, its initial-state shift in r²SCAN, and the change in that from the perfect film, in eV", "rows": ["Zn 41 (3 O and 1 H, was 4 O) 1.75 0.67 0.72", "O 152 (Ga2Zn2, was GaZn3) 2.40 0.07 0.20", "Zn 40 (4 O, was 5 O) 2.49 -0.02 -0.03", "O 121 (InZn2, was InZn3) 2.49 -0.18 0.23", "Zn 65 (3 O, was 4 O) 2.56 0.84 0.92", "O 72 (InZn3) 2.77 0.24 0.46", "O 108 (In2GaZn) 2.78 0.09 -0.52", "O 87 (Zn4) 2.95 -0.12 -0.14", "O 82 (Zn3, was Zn4) 2.97 -0.37 -0.21", "O 78 (InGa2Zn) 3.01 0.08 -0.19", "O 124 (GaZn3) 3.12 0.03 -0.17", "Zn 64 (4 O) 3.16 0.29 -0.12", "Zn 54 (4 O) 3.37 -0.35 -0.22", "Zn 43 (4 O) 3.40 0.04 0.22", "O 84 (InGaZn) 3.44 -0.55 -0.17", "Ga 22 (5 O) 3.54 -0.11 -0.01", "In 7 (5 O) 3.60 0.19 0.20", "O 81 (InZn3) 3.63 -0.29 0.03", "Zn 51 (4 O) 3.76 0.21 0.18", "Zn 57 (4 O) 3.78 -0.01 -0.16", "O 145 (InZn3) 3.97 0.27 0.29"]}, "initial-state_shifts_in_r²SCAN_of_the_cell's_83_O": {"mean_change_from_the_perfect_film_of_the_12_within_4_Å_eV": 0.03, "greatest_eV": {"here": 0.8, "at_the_same_sites_in_the_perfect_film": 0.78}, "number_over_+0.8_eV": {"here": 1, "at_the_same_sites_in_the_perfect_film": 0}}, "rough_addition_to_the_shifts_beside_the_defect_if_it_were_alone,_with_no_background_or_free_carriers,_as_a_point_charge_in_the_film's_calculated_static_permittivity_eV": 0.22, "mean_seconds_for_one_hole_on_16_vCPUs,_with_the_last_two_starting_from_r²SCAN's_orbitals": {"the start in PBEsol": 234, "r²SCAN": 302, "LAK": 296, "HSE06": 2140}, "run_times": ["r²SCAN ground state, with core levels and field gradients, in VASP, 2 runs (156 atoms): 456 to 709 s each on 16 vCPUs (AMD EPYC).", "single points with a core hole in r²SCAN, then LAK, then HSE06, in VASP, 2 runs (156 atoms): 2,973 to 2,976 s each on 16 vCPUs (Intel Xeon).", "LAK ground state, with core levels and field gradients, in VASP (156 atoms): 526 s on 16 vCPUs (Intel Xeon).", "HSE06 ground state, with core levels and field gradients, in VASP (156 atoms): 2,002 s on 16 vCPUs (AMD EPYC)."]}